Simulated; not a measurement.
{"formula": "LaAu3Ga2", "space_group": "C2/m", "property": "relaxed structure and formation energy", "method": {"name": "r²SCAN", "program": "our DFT code", "known_error": "On alloys and other crystals with few anions or none in our tests, it missed measured formation enthalpies by 0.05 eV per atom and volumes by 1.5% on average. Its competing phases and elements may have used any of our builds. Put on one zero, their energies agreed within 0.13 meV per atom in nine of ten, but about one magnetic run in fifty ended in another state."}, "notes": ["A learned potential took the relaxation's first steps, and DFT finished it. No distortion of lower symmetry was looked for, except any that an order of spins or orbitals brings, so the crystal may be unstable against one.", "The values with spin–orbit coupling rest on a further run, with no atom moved. All the others leave it out. In our tests on six compounds, our DFT code and VASP differed by 0.01 eV per atom on average in the coupling's effect on the formation energy.", "The hull is built from a list of measured and predicted phases of these elements, in the same method. Most of those were relaxed by a learned potential and then loosely by DFT, which in a few left the potential's cell as it was.", "In our tests the cohesive energies of 22 transition metals missed by 0.4 eV per atom on average, and a compound carries its elements' errors in proportion.", "The states at the Fermi level are averaged over about 0.1 eV.", "A label such as La1 counts that element's sites, in the structure's order.", "The formation energy is relative to double hcp La, fcc Au and α-Ga.", "Our list of phases has no other structure of this formula, so none was compared."], "values": {"formation_energy_eV_per_atom": -0.644, "energy_above_hull_meV_per_atom": 12, "cohesive_energy_eV_per_atom": 3.96, "band_gap_eV": 0.0, "states_at_fermi_level_per_eV_per_atom": 0.43, "unenhanced_sommerfeld_coefficient_mJ_per_K2_per_mol_of_atoms": 1.01, "density_g_per_cm3": 11.77, "volume_Å3_per_atom": 20.43, "magnetic_order": "none", "formation_energy_with_spin_orbit_eV_per_atom": -0.662, "band_gap_with_spin_orbit_eV": 0.0, "states_at_fermi_level_with_spin_orbit_per_eV_per_atom": 0.43, "dimensions_of_bonding": 3, "is_polar": false, "nearest_neighbours_Å": {"Au–Ga": 2.52, "La–Au": 3.25}, "neighbours": {"La1": "10 Au (4 at 3.25, 2 at 3.45 and 4 at 3.66 Å) and 6 Ga (2 at 3.32 and 4 at 3.37 Å)", "La2": "9 Au at 3.28 to 3.60 Å and 6 Ga (4 at 3.35 and 2 at 3.42 Å)", "Au1": "4 Ga (2 at 2.65 and 2 at 2.68 Å), 4 Au at 2.96 Å and 4 La at 3.54 Å", "Au2": "4 Ga (2 at 2.58 and 2 at 2.73 Å), 5 Au (1 at 2.89, 2 at 2.96 and 2 at 3.25 Å) and 3 La (1 at 3.31, 1 at 3.45 and 1 at 3.56 Å)", "Au3": "4 Ga (1 at 2.52, 1 at 2.64 and 2 at 2.81 Å), 3 Au (1 at 2.89 and 2 at 3.01 Å) and 2 La at 3.28 Å", "Au4": "4 Ga (1 at 2.52, 1 at 2.55 and 2 at 2.71 Å), 1 Au at 2.76 Å and 4 La (2 at 3.35 and 2 at 3.66 Å) [2 more Au at 3.66 Å]", "Au5": "4 Ga (1 at 2.65, 1 at 2.68 and 2 at 2.82 Å), 5 Au (1 at 2.76, 2 at 3.01 and 2 at 3.25 Å) and 3 La (2 at 3.25 and 1 at 3.60 Å) [distorted cuboctahedron]", "Ga1": "6 Au at 2.55 to 2.82 Å and 3 La (1 at 3.32 and 2 at 3.42 Å)", "Ga2": "7 Au at 2.52 to 2.81 Å, 1 Ga at 3.01 Å and 2 La at 3.35 Å", "Ga3": "5 Au (1 at 2.52, 2 at 2.58 and 2 at 2.68 Å), 1 Ga at 3.01 Å and 4 La (2 at 3.35 and 2 at 3.37 Å)"}, "lowest_mixture_of_other_formulas": [{"formula": "LaAu3Ga3", "space_group": "Pmmn", "share_of_atoms": 0.64, "formation_energy_eV_per_atom": -0.613, "structure_is_by_analogy": true}, {"formula": "La14Au51", "space_group": "P-6", "share_of_atoms": 0.212, "formation_energy_eV_per_atom": -0.712, "structure_is_from": "the Materials Project"}, {"formula": "LaAu2Ga2", "space_group": "P4/nmm", "share_of_atoms": 0.147, "formation_energy_eV_per_atom": -0.76, "structure_is_from": "Alexandria"}], "energy_above_that_mixture_meV_per_atom": 12}, "structure": {"cell": {"a": 17.059, "b": 4.347, "c": 10.42, "beta": 107.86}, "sites": [["La", "2a", 0, 0, 0], ["La", "4i", 0.1532, 0, 0.6986], ["Au", "2d", 0, 0.5, 0.5], ["Au", "4i", 0.0476, 0, 0.3465], ["Au", "4i", 0.2204, 0, 0.3682], ["Au", "4i", 0.3404, 0, 0.054], ["Au", "4i", 0.3751, 0, 0.8122], ["Ga", "4i", 0.2045, 0, 0.108], ["Ga", "4i", 0.3571, 0, 0.5505], ["Ga", "4i", 0.4786, 0, 0.2343]], "relaxed_in": "r²SCAN", "before_relaxation": {"source": "a calculated one from the Alexandria database", "space_group": "C2/m", "cell": {"a": 17.225, "b": 4.353, "c": 10.541, "beta": 107.66}, "sites": [["La", "2a", 0, 0, 0], ["La", "4i", 0.1535, 0, 0.6951], ["Au", "2d", 0, 0.5, 0.5], ["Au", "4i", 0.0459, 0, 0.3414], ["Au", "4i", 0.2203, 0, 0.3737], ["Au", "4i", 0.3365, 0, 0.0509], ["Au", "4i", 0.3789, 0, 0.8144], ["Ga", "4i", 0.204, 0, 0.1156], ["Ga", "4i", 0.3585, 0, 0.55], ["Ga", "4i", 0.4736, 0, 0.2315]]}}, "notes_on_the_results": {"notes": ["No lower state came from starting with parallel or opposed spins."]}, "run_times": {"relaxation_and_ground_state": ["The learned potential PET-MAD, first guess at the structure, which DFT may not use (18 atoms): 18 s on 4 vCPUs (AMD EPYC).", "Our DFT code, r²SCAN single point (18 atoms, 36 k-points, spin-polarised): 52 s on 4 vCPUs (Intel Xeon).", "Our DFT code, r²SCAN single point, 13 runs: from 8 s (18 atoms, 120 k-points, light settings) to 73 s (36 atoms, 60 k-points, spin-polarised, light settings) on 16 vCPUs, summing to 7.7 min.", "Our DFT code, r²SCAN relaxation (18 atoms, 108 k-points, 7 steps): 67 s on 16 vCPUs (Intel Xeon).", "Our DFT code, r²SCAN single point with band energies (18 atoms, 120 k-points, bands at 196 k-points): 27 s on 16 vCPUs (AMD EPYC).", "Our DFT code, r²SCAN single point with density of states (18 atoms, 60 k-points, 480-point k-mesh for the density of states): 40 s on 16 vCPUs (Intel Xeon).", "Our DFT code, r²SCAN+SOC single point with density of states (18 atoms, 60 k-points, 480-point k-mesh for the density of states): 2.4 min on 16 vCPUs (Intel Xeon).", "Together these used 3.4 vCPU-hours."]}}